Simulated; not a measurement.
{"property": "core-level binding energies and their shifts (XPS)", "surface": "bare Si(100), with buckled dimers (p(2×2))", "species": "Mo(CO)6 (hexacarbonylmolybdenum), adsorbed whole. 2 of its O are each bonded to 1 Si of the surface; 1 of its C is bonded to 1 Si of the surface.", "structure_from": "r²SCAN+rVV10 in our DFT code relaxed it, after a search with a learned potential. It's the lowest structure found in which the adsorbate stays whole, but the search also met a lower product of a reaction. In that functional it lies at -0.68 eV from the clean slab and the free adsorbate.", "series": ["Core levels after adsorption of the metal carbonyls on bare Si(100), with buckled dimers (p(2×2)), changing the metal", "Core levels after adsorption of compounds of Mo on bare Si(100), with buckled dimers (p(2×2)), changing the ligands", "Core levels after adsorption of Mo(CO)6 on the bare (100) faces of group IV, changing the crystal", "Core levels after adsorption of Mo(CO)6 on Si(100), changing how the surface is ended"], "slab": "The slab was cut from the bulk crystal, with 7 atomic layers and an H-capped back. The lowest 2 layers and their H are held. Here its cell has 56 Si, 16 H, Mo, 6 C and 6 O in all, on 1.18 nm², which makes 0.85 of the added species per nm². The p(2×2) buckling stands in for the real face's closely related c(4×2).", "definition": "A binding energy is the energy that takes one electron out of that atom's core shell, with the other electrons relaxed and the nuclei held, as in the main line of an X-ray photoelectron spectrum (XPS). It counts from the clean face's vacuum level, with the substrate's own lines held where they are on the clean face, as spectra are aligned in practice. A measured spectrum counts from the sample's Fermi level, and so lies several eV lower, so it's the distances between the lines here, the substrate's included, that compare with one. A shift is this line less the other, so that a positive one is a higher binding energy. Its initial-state part is the change in the depth of the shell's Kohn–Sham level without a hole, and its final-state part is the rest, which is negative where the hole is better screened. Satellites, multiplets and vibrations are left out.", "method": "Plane-wave PAW DFT in VASP 6.6.1, in r²SCAN, HSE06 and PBEsol, all on that one structure, with a cutoff of 450 eV, real-space projectors, Gaussian smearing of 0.05 eV, a shifted 2×2 mesh, and the Coulomb kernel cut off across the vacuum. The PAW files are Si_GW, H, Mo_sv, C and O. Each energy is the difference of two self-consistent total energies, with and without the hole (ΔSCF). The hole is spherical and has no spin, and the rest of the core is frozen. The runs have no spin. The electron leaves the slab. Our own classical correction turns the thin slab, with a hole in every cell, into a thick solid with one hole. It treats the hole as a charge in a layered dielectric (after Komsa and Pasquarello, Phys. Rev. Lett. 110, 095505, 2013), whose permittivity is the slab's own answer to a field in r²SCAN. With a hole the bands' fillings are held, with few or no empty bands, so VASP's warnings of too few bands and of their order are expected. The energy is minimised until a step gains under 3 meV, or for at most 16 steps (twice, if those still gain over 30), in PBEsol from the ground state's orbitals, and then in each other functional from the last one's. That aims at the state which grows out of the ground state, though where the hole pulls an empty level down, electrons can drift into it. HSE06 took one point of that mesh, plus r²SCAN's change from there to the whole mesh. Charges are Bader's, from critic2, and count the hole's own. They're only a rough guide to a shift, since a hole makes its atom's basin swell, and the border between two atoms of one element moves easily. So a species' gain of Bader electrons overstates what the hole draws from the slab, most of all where its atom is bonded to the surface. A bond here is a distance within about 0.4 Å of the sum of two covalent radii.", "scale": "", "known_errors": "Our lab check was on bare and ended faces of Si, Ge, diamond and SiC, small organic molecules on Si and Ge, and bare III–V faces. r²SCAN missed 31 measured shifts between two lines of one element in one sample by 0.12 eV on average, or 25% of their mean size (HSE06 by 0.12 eV and PBEsol by 0.14 eV), and by 0.6 at most, and had the right sign in 24 of the 25 of 0.2 eV or more. It missed 6 distances between lines of unlike elements by 0.17 eV on average, or 0.06% (HSE06 by 0.16 eV and PBEsol by 0.24 eV), and by 0.3 at most. In a change of those from one species or surface to another it missed by 0.23 eV, or 25% of the changes' mean size. That met our own marks. It had no case like this one, with such a species on this sort of substrate, so these values' errors may be larger. A transition metal's own line in a compound is less sure: r²SCAN missed 6 measured shifts of Ti, Cr, Fe and Co between gases by 0.45 eV on average, or 18% (HSE06 by 0.30 eV). The scale of Mo is set in a metallic crystal, and carries over to other materials less well. On such scales r²SCAN's binding energies of gases were off from measurements by -0.1 to +0.1 eV for Sn, -1.2 to -0.3 eV for Ti, -1.1 to -0.3 eV for Cr, +0.3 to +0.4 eV for Fe and +0.2 to +0.9 eV for Co (at most 0.3%), and no other element was tested. A distance between such a line and another element's has that error too, and shifts between like compounds should be surer. On the molecules by which we chose the PAW files, r²SCAN's shifts differed on average from those of all-electron PySCF, whose whole core relaxes, by 0.17 eV for Mo (3%; 4 molecules; 0.04 eV in the final-state part alone), 0.03 eV for O (2%; 8 molecules; 0.05 eV in the final-state part alone), 0.05 eV for C (1%; 10 molecules; 0.03 eV in the final-state part alone) and 0.18 eV for Si (7%; 6 molecules; 0.11 eV in the final-state part alone). In tests on a few insulators and semiconductors, a line moved by 0.03 eV on average and 0.16 at most with the holes twice as far apart, at the same coverage (21 holes, in PBEsol); by 0.03 eV on average and 0.10 at most with a thicker slab (9 holes, in PBEsol); by 0.01 eV on average and 0.08 at most with a finer k-mesh (15 holes, in PBEsol); by 0.03 eV on average and 0.13 at most with a cutoff of 600 eV and exact projectors (9 holes, in r²SCAN). No shift of a surface species from a free molecule was checked against measurements, and such a one also has the error of the face's vacuum level. The lines are for this coverage, and include the field of the species in the other cells. In three PBEsol tests outside metals, a quarter of the coverage moved a line by 0.14 to 0.37 eV, or 14 to 27% of the species' change to the vacuum level. A line also depends on its structure: bonds 0.02 Å shorter moved one molecule's Hf 4f by 0.22 eV.", "substrate": {"about": "Its own lines are of a hole on one atom near the clean slab's middle, which is only 4 Å under its outermost atoms, moved by their initial-state shifts to the mean of that element's atoms there.", "binding_energy_eV": {"Si 2p3/2": {"r²SCAN": 104.24, "HSE06": 104.29, "PBEsol": 104.34}}, "standard_deviation_of_those_atoms'_levels_in_r²SCAN_eV": {"Si": 0.17}, "electronic_permittivity_in_the_slab's_middle_in_r²SCAN": 12.5, "change_of_the_vacuum_level_from_the_clean_face's_in_r²SCAN_eV": -0.17}, "lines": [{"line": "Mo 3d5/2", "atom": "Mo1", "which_is": "Mo in Mo(CO)6, bonded to 6 C", "atoms_like_it_with_itself": 1, "bond_lengths_ang": {"C": [1.94, 2.04, 2.07, 2.07, 2.11, 2.16]}, "height_over_the_clean_face's_outermost_heavy_atom_ang": 3.0, "binding_energy_eV": {"r²SCAN": 233.5, "HSE06": 233.55, "PBEsol": 233.34}, "shifts": [{"from": "free Mo(CO)6's Mo bonded to 6 C", "eV": {"r²SCAN": -1.35, "HSE06": -1.3, "PBEsol": -1.46}, "initial-state_part_in_r²SCAN_eV": 0.26, "final-state_part_in_r²SCAN_eV": -1.61}], "in_r²SCAN": {"bader_charge_without_and_with_the_hole_e": [1.44, 1.12], "species'_gain_of_bader_electrons_with_the_hole": 0.28, "correction_for_the_hole's_images_already_included_eV": 3.03}}, {"line": "O 1s", "atom": "O2", "which_is": "O in Mo(CO)6, bonded to C, and to Si of the surface", "atoms_like_it_with_itself": 1, "bond_lengths_ang": {"C": [1.31], "surface Si": [1.83]}, "height_over_the_clean_face's_outermost_heavy_atom_ang": 1.3, "doubt": "Its energy was slow to settle, probably as electrons drifted into a level that the hole pulls down. So every functional's value may include some or all of that transfer, and a measured line may be split, or lie higher. ", "binding_energy_eV": {"r²SCAN": 537.28, "HSE06": 537.24, "PBEsol": 537.27}, "shifts": [{"from": "free Mo(CO)6's O bonded to C", "eV": {"r²SCAN": -2.51, "HSE06": -2.55, "PBEsol": -2.52}, "initial-state_part_in_r²SCAN_eV": -0.27, "final-state_part_in_r²SCAN_eV": -2.24}], "in_r²SCAN": {"bader_charge_without_and_with_the_hole_e": [-1.31, -0.83], "species'_gain_of_bader_electrons_with_the_hole": 0.36, "correction_for_the_hole's_images_already_included_eV": 2.79}}, {"line": "O 1s", "atom": "O3", "which_is": "O in Mo(CO)6, bonded to C, and to Si of the surface", "atoms_like_it_with_itself": 1, "bond_lengths_ang": {"C": [1.2], "surface Si": [1.95]}, "height_over_the_clean_face's_outermost_heavy_atom_ang": 1.3, "doubt": "Its energy was slow to settle, probably as electrons drifted into a level that the hole pulls down. So every functional's value may include some or all of that transfer, and a measured line may be split, or lie higher. ", "binding_energy_eV": {"r²SCAN": 538.73, "HSE06": 538.66, "PBEsol": 538.67}, "shifts": [{"from": "free Mo(CO)6's O bonded to C", "eV": {"r²SCAN": -1.05, "HSE06": -1.14, "PBEsol": -1.12}, "initial-state_part_in_r²SCAN_eV": 0.84, "final-state_part_in_r²SCAN_eV": -1.89}], "in_r²SCAN": {"bader_charge_without_and_with_the_hole_e": [-1.34, -0.84], "species'_gain_of_bader_electrons_with_the_hole": 0.22, "correction_for_the_hole's_images_already_included_eV": 2.92}}, {"line": "C 1s", "atom": "C4", "which_is": "C in Mo(CO)6, bonded to O and Mo, and to Si of the surface", "atoms_like_it_with_itself": 1, "bond_lengths_ang": {"O": [1.31], "Mo": [2.16], "surface Si": [1.96]}, "height_over_the_clean_face's_outermost_heavy_atom_ang": 1.3, "rerun": "So r²SCAN and HSE06 were run again from r²SCAN's own ground state, which stops sooner, with less of that transfer, and those are the values here. Where a transfer is real, the first value may be the better one. PBEsol's correction for the images takes the new dipole too. At first r²SCAN gave 290.28 eV.", "doubt": "Its energy was slow to settle, probably as electrons drifted into a level that the hole pulls down. So every functional's value may include some or all of that transfer, and a measured line may be split, or lie higher. ", "binding_energy_eV": {"r²SCAN": 290.45, "HSE06": 290.71, "PBEsol": 290.48}, "shifts": [{"from": "free Mo(CO)6's C bonded to O and Mo", "eV": {"r²SCAN": -2.94, "HSE06": -3.05, "PBEsol": -2.92}, "initial-state_part_in_r²SCAN_eV": -0.16, "final-state_part_in_r²SCAN_eV": -2.78}], "in_r²SCAN": {"bader_charge_without_and_with_the_hole_e": [-0.1, -0.56], "species'_gain_of_bader_electrons_with_the_hole": 0.46, "correction_for_the_hole's_images_already_included_eV": 2.85}}, {"line": "O 1s", "atom": "O5", "which_is": "O in Mo(CO)6, bonded to C", "atoms_like_it_with_itself": 3, "bond_lengths_ang": {"C": [1.14]}, "height_over_the_clean_face's_outermost_heavy_atom_ang": 4.2, "doubt": "Its energy was slow to settle, probably as electrons drifted into a level that the hole pulls down. So every functional's value may include some or all of that transfer, and a measured line may be split, or lie higher. ", "binding_energy_eV": {"r²SCAN": 538.63, "HSE06": 538.67, "PBEsol": 538.54}, "shifts": [{"from": "free Mo(CO)6's O bonded to C", "eV": {"r²SCAN": -1.15, "HSE06": -1.13, "PBEsol": -1.25}, "initial-state_part_in_r²SCAN_eV": 0.18, "final-state_part_in_r²SCAN_eV": -1.33}], "in_r²SCAN": {"bader_charge_without_and_with_the_hole_e": [-1.14, -0.68], "species'_gain_of_bader_electrons_with_the_hole": 0.24, "range_of_the_like_atoms'_initial-state_shifts_from_this_one_eV": [-0.11, 0.02], "correction_for_the_hole's_images_already_included_eV": 3.14}}, {"line": "O 1s", "atom": "O6", "which_is": "O in Mo(CO)6, bonded to C", "atoms_like_it_with_itself": 1, "bond_lengths_ang": {"C": [1.14]}, "height_over_the_clean_face's_outermost_heavy_atom_ang": 4.1, "doubt": "Its energy was slow to settle, probably as electrons drifted into a level that the hole pulls down. So every functional's value may include some or all of that transfer, and a measured line may be split, or lie higher. ", "binding_energy_eV": {"r²SCAN": 538.92, "HSE06": 539.01, "PBEsol": 538.83}, "shifts": [{"from": "free Mo(CO)6's O bonded to C", "eV": {"r²SCAN": -0.87, "HSE06": -0.78, "PBEsol": -0.96}, "initial-state_part_in_r²SCAN_eV": 0.66, "final-state_part_in_r²SCAN_eV": -1.53}], "in_r²SCAN": {"bader_charge_without_and_with_the_hole_e": [-1.13, -0.68], "species'_gain_of_bader_electrons_with_the_hole": 0.33, "correction_for_the_hole's_images_already_included_eV": 3.05}}, {"line": "C 1s", "atom": "C7", "which_is": "C in Mo(CO)6, bonded to O and Mo", "atoms_like_it_with_itself": 3, "bond_lengths_ang": {"O": [1.14], "Mo": [2.07]}, "height_over_the_clean_face's_outermost_heavy_atom_ang": 3.8, "doubt": "Its energy was slow to settle, probably as electrons drifted into a level that the hole pulls down. So every functional's value may include some or all of that transfer, and a measured line may be split, or lie higher. ", "binding_energy_eV": {"r²SCAN": 292.15, "HSE06": 292.54, "PBEsol": 292.07}, "shifts": [{"from": "free Mo(CO)6's C bonded to O and Mo", "eV": {"r²SCAN": -1.25, "HSE06": -1.22, "PBEsol": -1.34}, "initial-state_part_in_r²SCAN_eV": 0.13, "final-state_part_in_r²SCAN_eV": -1.38}], "in_r²SCAN": {"bader_charge_without_and_with_the_hole_e": [0.94, 0.4], "species'_gain_of_bader_electrons_with_the_hole": 0.25, "range_of_the_like_atoms'_initial-state_shifts_from_this_one_eV": [-0.06, 0.04], "correction_for_the_hole's_images_already_included_eV": 3.1}}, {"line": "C 1s", "atom": "C8", "which_is": "C in Mo(CO)6, bonded to O and Mo", "atoms_like_it_with_itself": 2, "bond_lengths_ang": {"O": [1.14], "Mo": [2.11]}, "height_over_the_clean_face's_outermost_heavy_atom_ang": 3.8, "rerun": "So r²SCAN and HSE06 were run again from r²SCAN's own ground state, which stops sooner, with less of that transfer, and those are the values here. Where a transfer is real, the first value may be the better one. PBEsol's correction for the images takes the new dipole too. At first r²SCAN gave 292.17 eV.", "doubt": "Its energy was slow to settle, probably as electrons drifted into a level that the hole pulls down. So every functional's value may include some or all of that transfer, and a measured line may be split, or lie higher. ", "binding_energy_eV": {"r²SCAN": 292.45, "HSE06": 292.85, "PBEsol": 292.31}, "shifts": [{"from": "free Mo(CO)6's C bonded to O and Mo", "eV": {"r²SCAN": -0.95, "HSE06": -0.92, "PBEsol": -1.09}, "initial-state_part_in_r²SCAN_eV": 0.55, "final-state_part_in_r²SCAN_eV": -1.5}], "in_r²SCAN": {"bader_charge_without_and_with_the_hole_e": [0.96, 0.42], "species'_gain_of_bader_electrons_with_the_hole": 0.3, "range_of_the_like_atoms'_initial-state_shifts_from_this_one_eV": [0.0, 0.12], "correction_for_the_hole's_images_already_included_eV": 3.05}}, {"line": "Si 2p3/2", "atom": "Si9", "which_is": "surface Si bonded to 3 Si, and to O of the species", "atoms_like_it_with_itself": 1, "bond_lengths_ang": {"Si": [2.34, 2.34, 2.35], "species O": [1.83]}, "height_over_the_clean_face's_outermost_heavy_atom_ang": -0.5, "binding_energy_eV": {"r²SCAN": 104.89, "HSE06": 104.99, "PBEsol": 104.91}, "shifts": [{"from": "the substrate's own line", "eV": {"r²SCAN": 0.65, "HSE06": 0.69, "PBEsol": 0.57}, "initial-state_part_in_r²SCAN_eV": 0.56, "final-state_part_in_r²SCAN_eV": 0.09}], "in_r²SCAN": {"bader_charge_without_and_with_the_hole_e": [0.4, -0.51], "correction_for_the_hole's_images_already_included_eV": 2.59}}, {"line": "Si 2p3/2", "atom": "Si10", "which_is": "surface Si bonded to 3 Si, and to O of the species", "atoms_like_it_with_itself": 1, "bond_lengths_ang": {"Si": [2.35, 2.35, 2.4], "species O": [1.95]}, "height_over_the_clean_face's_outermost_heavy_atom_ang": -0.4, "binding_energy_eV": {"r²SCAN": 105.3, "HSE06": 105.41, "PBEsol": 105.31}, "shifts": [{"from": "the substrate's own line", "eV": {"r²SCAN": 1.06, "HSE06": 1.12, "PBEsol": 0.97}, "initial-state_part_in_r²SCAN_eV": 0.99, "final-state_part_in_r²SCAN_eV": 0.07}], "in_r²SCAN": {"bader_charge_without_and_with_the_hole_e": [0.15, -0.6], "correction_for_the_hole's_images_already_included_eV": 2.59}}, {"line": "Si 2p3/2", "atom": "Si11", "which_is": "surface Si bonded to 3 Si, and to C of the species", "atoms_like_it_with_itself": 1, "bond_lengths_ang": {"Si": [2.33, 2.34, 2.34], "species C": [1.96]}, "height_over_the_clean_face's_outermost_heavy_atom_ang": -0.5, "binding_energy_eV": {"r²SCAN": 104.27, "HSE06": 104.36, "PBEsol": 104.34}, "shifts": [{"from": "the substrate's own line", "eV": {"r²SCAN": 0.03, "HSE06": 0.07, "PBEsol": 0.0}, "initial-state_part_in_r²SCAN_eV": -0.02, "final-state_part_in_r²SCAN_eV": 0.05}], "in_r²SCAN": {"bader_charge_without_and_with_the_hole_e": [0.46, -0.87], "correction_for_the_hole's_images_already_included_eV": 2.61}}], "agreement_of_the_functionals": {"shifts_whose_sign_they_agree_on": 10, "shifts_whose_sign_they_disagree_on": 0, "other_shifts_within_0.1_eV_of_zero_in_one_or_more": 1, "their_mean_span": "0.12 eV, or 10% of the shifts' mean size"}, "clean_face's_top_atoms'_binding_energies_in_r²SCAN_eV": ["Si bonded to 3 Si, 0.0 Å deep: 103.74", "Si bonded to 4 Si, 1.5 Å deep: 104.27", "Si bonded to 3 Si, 0.7 Å deep: 104.46"], "structure": {"about": "In Å, with z along the outward normal. The atoms with lines are numbered, and the rest of the species and the slab's nearest atoms follow.", "cell_ang": [[10.872, 0.0, 0.0], [0.0, 10.872, 0.0], [0.0, 0.0, 25.0]], "atoms": ["Mo1 0.00 0.00 0.00", "O2 -2.35 1.00 -1.77", "O3 2.01 1.68 -1.72", "C4 -1.31 0.22 -1.70", "O5 -1.27 2.69 1.19", "O6 -2.54 -1.71 1.09", "C7 -0.83 1.73 0.78", "C8 -1.62 -1.12 0.77", "Si9 -2.74 1.19 -3.55", "Si10 1.54 2.38 -3.48", "Si11 -1.05 -0.43 -3.54", "C 1.29 1.05 -1.01", "C 0.81 -1.68 -0.83", "O 1.29 -2.60 -1.32", "C 1.20 -0.21 1.67", "O 1.86 -0.29 2.60", "Si 0.81 0.46 -4.61", "Si -1.95 -2.34 -4.53", "Si -4.65 0.21 -4.48", "Si -1.74 3.09 -4.50", "Si 3.50 3.22 -4.48", "Si -0.15 4.00 -2.96", "Si -3.27 -0.97 -6.00", "Si 2.18 4.42 -6.00", "Si -0.55 1.76 -6.04", "Si 2.85 6.43 -3.76", "Si 0.80 5.60 -4.47"]}, "run_times": ["the ground state of a slab in VASP, in PBEsol and then r²SCAN, with its answer to a field (85 atoms): 586 s on 16 vCPUs (AMD EPYC).", "the ground state of a slab in VASP, in PBEsol and then r²SCAN and then HSE06 (85 atoms): 744 s on 16 vCPUs (AMD EPYC).", "a core hole of a slab in VASP, in PBEsol and then r²SCAN, 11 runs (85 atoms): 216 to 710 s each on 16 vCPUs (AMD EPYC, Intel Xeon).", "a core hole of a slab in VASP, in PBEsol and then r²SCAN and then HSE06, 11 runs (85 atoms): 430 to 1,284 s each on 16 vCPUs (AMD EPYC, Intel Xeon).", "a core hole of a slab in VASP, in r²SCAN, 2 runs (85 atoms): 324 to 576 s each on 16 vCPUs (AMD EPYC).", "a core hole of a slab in VASP, in r²SCAN and then HSE06, 2 runs (85 atoms): 614 to 665 s each on 16 vCPUs (AMD EPYC)."]}